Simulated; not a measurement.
{"formula": "C9H9N3O4", "space_group": "P-1", "property": "Bader charges", "method": {"name": "r²SCAN+rVV10, with Bader's analysis of the density", "program": "our DFT code", "known_error": "In our tests on over 100 crystals, our DFT code's and VASP's mean charges of an element differed by 0.01 e in the median, and by about 0.3 e at most, in perchlorates, where our DFT code's match a calculation with all the electrons."}, "notes": ["Sites are numbered by element in the order of the structure's list, and are given only where an element's atoms differ by 0.05 e or more.", "A Bader charge is not an oxidation state: in a salt it's usually smaller, and in an alloy it also counts how the atoms share the space.", "Our own script averages the atoms' charges, and gives any maximum of the density on a bond between two like atoms of a non-metal or metalloid to those atoms.", "The remaining notes are on the crystal's structure and ground state.", "In a crystal of molecules, the gap in r²SCAN+rVV10 was typically 35 to 45% narrower than by G₀W₀ in our tests."], "structure": {"cell": {"a": 6.756, "b": 7.734, "c": 10.129, "alpha": 76.08, "beta": 91.07, "gamma": 68.38}, "sites": [["C", "2i", 0.0032, 0.2459, 0.2722], ["C", "2i", 0.1164, 0.615, 0.6528], ["C", "2i", 0.1195, 0.1994, 0.0618], ["C", "2i", 0.161, 0.6595, 0.5173], ["C", "2i", 0.2646, 0.4819, 0.4918], ["C", "2i", 0.3189, 0.0411, 0.7629], ["C", "2i", 0.3446, 0.4315, 0.3672], ["C", "2i", 0.3688, 0.1365, 0.6337], ["C", "2i", 0.3846, 0.5517, 0.1382], ["H", "2i", 0.0604, 0.0849, 0.0686], ["H", "2i", 0.0945, 0.2886, 0.9574], ["H", "2i", 0.1243, 0.8001, 0.4478], ["H", "2i", 0.2889, 0.1389, 0.1009], ["H", "2i", 0.3068, 0.0962, 0.5505], ["H", "2i", 0.2783, 0.4936, 0.0992], ["H", "2i", 0.3644, 0.6913, 0.0715], ["H", "2i", 0.4502, 0.5506, 0.8495], ["H", "2i", 0.4565, 0.9144, 0.3644], ["O", "2i", -0.0013, 0.3279, 0.1404], ["O", "2i", 0.0974, 0.0748, 0.328], ["O", "2i", 0.3254, 0.5874, 0.2688], ["O", "2i", 0.4167, 0.2675, 0.3555], ["N", "2i", 0.1876, 0.4233, 0.7081], ["N", "2i", 0.2751, 0.3458, 0.6097], ["N", "2i", 0.2886, 0.9538, 0.8641]], "relaxed_in": "r²SCAN+rVV10", "starting_structure": "a measured one from the Crystallography Open Database"}, "values": {"mean_charges_e": {"C": 0.72, "H": 0.11, "O": -1.19, "N": -0.9}, "charges_of_unlike_sites_e": {"C1": 1.69, "C2": 0.49, "C3": 0.39, "C4": -0.01, "C5": 0.39, "C6": 1.01, "C7": 1.69, "C8": 0.43, "C9": 0.39, "H1": 0.08, "H2": 0.09, "H3": 0.18, "H4": 0.06, "H5": 0.16, "H6": 0.07, "H7": 0.1, "H8": 0.07, "H9": 0.17, "O1": -1.15, "O2": -1.24, "O3": -1.14, "O4": -1.23, "N1": -0.63, "N2": -0.8, "N3": -1.27}, "mean_basin_volumes_Å3": {"C": 8.0, "H": 5.9, "O": 15.6, "N": 15.0}}, "ground_state": {"method": "r²SCAN+rVV10", "program": "our DFT code", "energy_above_hull_meV_per_atom": 303, "magnetic_order": "none"}, "notes_on_the_results": {"notes": ["The remaining notes are on the crystal's structure and ground state.", "Its volume ends 9% smaller and its cell's c ends 9% shorter than in the measured structure from which it began. The calculation leaves out thermal and zero-point expansion."]}, "run_times": {"this_property": ["Our DFT code, r²SCAN+rVV10 single point with Bader charges (50 atoms, 90 k-points): 26 s on 16 vCPUs (AMD EPYC)."]}}